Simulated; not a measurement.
{"material": "Fm-3m LaTe(100) on Fm-3m LaBi(100)", "family": "joints between two conductors", "design": {"substrate": "LaBi", "film": "LaTe", "fit": 1}, "method": "One abrupt interface between two stoichiometric slabs in vacuum, at 0 K, with the film strained to the substrate. Indices are on the axes of each space group's standard setting. Each crystal was relaxed beforehand in r²SCAN+rVV10 in VASP. The learned potential PET-MAD ranked its faces and endings, and with D3 chose the arrangement, and but for magnetic metals and some other magnets set the film's thinning and inner displacements and each slab's far face, which DFT holds as they are. r²SCAN+rVV10 in our DFT code (PAW, 480 eV, dipole correction) relaxed up to 6 Å on each side of the interface, and the same atoms of each slab alone, for up to three pairs of endings. The values are those of the pair with the highest work of separation less the cost of its two cuts, which is the potential's less what the bare slabs gain in DFT.", "check_against_measurements": {"summary": "The works were compared with published values for 30 pairs. The 6 pairs of solid elements, whose values rest on estimated surface energies, were 0.27 J/m² off (root mean square), but the 24 of a metal on a carbide, nitride or boride, mostly measured as liquid drops and then raised by 28% (the median by which the solid metals' calculated surface energies exceed their liquids' measured surface tensions), were 1.3 J/m² too high on average, and their differences hardly beat predicting none (1.15 against 1.26 J/m²). The work functions of 41 faces, nearly all of elements, were 0.31 eV off, and 0.11 eV too low on average. Works between other compounds, and the distance, are unchecked. About a fifth of the library was added after this comparison: most of its magnets, ordered alloys and semimetals, every crystal of over 24 atoms, and those with Pr, Nd or a noble gas.", "properties": {"work of separation": {"bar": "missed, with an error in a change of 1.18 J/m², against a bar of 0.45 and 1.44 for predicting no change", "least_change_taken_as_resolved": "1.45 J/m²"}, "contact potential": {"bar": "missed, with an error in a change of 0.41 eV, against a bar of 0.30 and 0.82 for predicting no change", "least_change_taken_as_resolved": "0.45 eV"}}}, "warnings": ["Nothing tests how far the two crystals would react in time, or whether this interface could be grown. Other faces, endings or oxygen contents can give very different values."], "caution": "Some of these results are doubtful; see the notes after them.", "substrate": {"formula": "LaBi", "space_group": "Fm-3m", "lattice_lengths_A": [6.63, 6.63, 6.63], "face": "(100)", "cells_in_the_ending": 1, "outer_planes_before_relaxing": "LaBi, LaBi at 3.3 Å", "on_the_relaxed_bare_face": "each element's outermost atom lies at a depth of 0.0 Å for Bi and 0.2 Å for La", "bare_work_function_eV": 3.82}, "film": {"formula": "LaTe", "space_group": "Fm-3m", "lattice_lengths_A": [6.466, 6.466, 6.466], "face": "(100)", "cells_in_the_ending": 1, "outer_planes_before_relaxing": "LaTe, LaTe at 3.2 Å", "on_the_relaxed_bare_face": "each element's outermost atom lies at a depth of 0.0 Å for Te and 0.4 Å for La", "note": "The lattice lengths are the unstrained crystal's, and the bare levels the strained film's.", "bare_work_function_eV": 2.74}, "fit": "1 cell of LaTe(100) on 1 of LaBi(100), with [01-1] along [011], in 22.0 Å² and 16 atoms; the film is strained by +2.5% and +2.5% in the plane and −0.5% along its normal", "values": {"work_of_separation_J_per_m2": 1.34, "shortest_distance_across_A": 3.25, "contact_potential_eV": -1.08}, "standard_errors": {"contact_potential_eV": 0.09}, "definitions": {"work_of_separation_J_per_m2": "The energy to part the interface into two relaxed slabs, with the film still strained.", "shortest_distance_across_A": "The shortest distance between an atom of the substrate and one of the film.", "contact_potential_eV": "The film's work function less the substrate's, on the bare faces that join.", "standard_errors": "Rough allowances for tied endings, a field in a slab, charge in r²SCAN's bands or a semimetal's gap on the k-mesh. They aren't statistical, and leave out the method's own error."}, "search": ["the learned potential PET-MAD, with D3's dispersion, relaxed 32 placings, and has a work of separation of 1.32 J/m² for this one", "LaBi ends, before relaxing and in one cell of its face, in LaBi, LaBi at 3.3 Å", "LaTe ends, before relaxing and in one cell of its face, in LaTe, LaTe at 3.2 Å"], "other_endings": [], "bonding": "shortest distance across 3.25 Å (La–Bi, the film's atom first); contacts within 1.17 times their covalent radii and 0.7 Å of both atoms' shortest: La–Bi 4.5 per nm² at 3.25 Å, Te–La 4.5 per nm² at 3.29 Å", "structure": {"cell_A": [[4.688, 0.0, 0.0], [0.0, 4.688, 0.0], [0.0, 0.0, 36.0]], "symbols": "La Bi La Bi La Bi La Bi La Te La Te La Te La Te", "substrate_atoms": 8, "positions_from_the_learned_potential_A": [[2.34, 2.36, 6.65], [4.68, 0.02, 6.52], [4.69, 0.01, 9.8], [2.34, 2.35, 9.86], [2.35, 2.35, 13.14], [4.69, 0.0, 13.16], [0.01, 0.0, 16.4], [2.35, 2.35, 16.51], [0.01, 0.12, 29.11], [2.36, 2.46, 29.48], [2.35, 2.48, 26.18], [0.01, 0.13, 26.05], [0.0, 4.67, 22.93], [2.35, 2.34, 22.93], [2.36, 2.33, 19.71], [0.01, 4.68, 19.71]], "relaxed_positions_A": [[2.34, 2.36, 6.65], [4.68, 0.02, 6.52], [4.69, 0.01, 9.8], [2.34, 2.35, 9.86], [2.34, 2.35, 13.15], [4.69, 0.01, 13.14], [0.0, 0.01, 16.41], [2.35, 2.35, 16.48], [0.01, 0.0, 29.14], [2.36, 2.35, 29.51], [2.35, 2.36, 26.21], [0.0, 0.02, 26.08], [0.0, 4.72, 22.94], [2.35, 2.37, 22.95], [2.35, 2.35, 19.73], [0.01, 4.69, 19.7]], "largest_force_eV_per_A": 0.033}, "notes_on_the_results": {"warnings": ["LaBi has few states at its Fermi level, which its faces, strain or doping can therefore move, and it's calculated without spin–orbit coupling. On this k-mesh its slab shows a gap of 0.19 eV, within which that level is unsure, and the standard errors allow half of it."]}, "run_times": ["structure search with the learned potential PET-MAD and D3 (16 atoms): 81 s on 16 vCPUs (AMD EPYC).", "r²SCAN+rVV10 relaxation of a slab in our DFT code, 3 runs (8 to 16 atoms): 27 to 54 s each on 16 vCPUs (AMD EPYC).", "r²SCAN+rVV10 single point of a slab in our DFT code, 3 runs (8 to 16 atoms): 19 to 106 s each on 16 vCPUs (AMD EPYC, Intel Xeon)."]}